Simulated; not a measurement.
{"formula": "La2AgSn2", "space_group": "P4/mbm", "property": "relaxed structure and formation energy", "method": {"name": "r²SCAN", "program": "dft", "known_error": "On alloys and other crystals with few anions or none in our tests, it missed measured formation enthalpies by 0.05 eV per atom and volumes by 1.5% on average. Its competing phases and elements may have used any of our builds. Put on one zero, their energies agreed within 0.13 meV per atom in nine of ten, but about one magnetic run in fifty ended in another state."}, "notes": ["A learned potential took the relaxation's first steps, and DFT finished it. No distortion of lower symmetry was looked for, except any that an order of spins or orbitals brings, so the crystal may be unstable against one.", "The values with spin–orbit coupling rest on a further run, with no atom moved. All the others leave it out.", "The hull is built from a list of measured and predicted phases of these elements, in the same method. Most of those were relaxed by a learned potential and then loosely by DFT, which in a few left the potential's cell as it was.", "In our tests the cohesive energies of 22 transition metals missed by 0.4 eV per atom on average, and a compound carries its elements' errors in proportion.", "The states at the Fermi level are averaged over about 0.1 eV.", "The formation energy is relative to double hcp La, fcc Ag and grey Sn.", "Our list of phases has no other structure of this formula, so none was compared.", "r²SCAN puts grey tin, the reference for Sn, about 0.1 eV per atom too far below white tin, the metal (against the real difference in Mehl et al., arXiv:2010.07168). So a metal's formation energy can be about 0.1 eV too high for each Sn atom, as our fit to measured intermetallics also finds, with a wide scatter. That changes its energy above the hull only where elemental Sn is a competing phase."], "structure": {"cell": {"a": 7.769, "c": 4.839}, "sites": [["La", "4g", 0.1727, 0.6727, 0], ["Ag", "2b", 0, 0, 0.5], ["Sn", "4h", 0.3672, 0.8672, 0.5]], "relaxed_in": "r²SCAN", "before_relaxation": {"source": "a calculated one from the Alexandria database", "space_group": "P4/mbm", "cell": {"a": 7.759, "c": 4.849}, "sites": [["La", "4g", 0.1718, 0.6718, 0], ["Ag", "2b", 0, 0, 0.5], ["Sn", "4h", 0.366, 0.866, 0.5]]}}, "values": {"formation_energy_eV_per_atom": -0.678, "energy_above_hull_meV_per_atom": 123, "cohesive_energy_eV_per_atom": 4.13, "band_gap_eV": 0.0, "states_at_fermi_level_per_eV_per_atom": 0.6, "unenhanced_sommerfeld_coefficient_mJ_per_K2_per_mol_of_atoms": 1.42, "density_g_per_cm3": 7.08, "volume_Å3_per_atom": 29.21, "magnetic_order": "none", "formation_energy_with_spin_orbit_eV_per_atom": -0.681, "band_gap_with_spin_orbit_eV": 0.0, "states_at_fermi_level_with_spin_orbit_per_eV_per_atom": 0.6, "dimensions_of_bonding": 3, "is_polar": false, "nearest_neighbours_Å": {"Sn–Sn": 2.92, "Ag–Sn": 3.03, "La–Sn": 3.23}, "neighbours": {"La": "6 Sn (2 at 3.23 and 4 at 3.40 Å), 4 Ag at 3.76 Å and 5 La (1 at 3.80 and 4 at 4.07 Å)", "Ag": "4 Sn at 3.03 Å and 8 La at 3.76 Å", "Sn": "1 Sn at 2.92 Å, 2 Ag at 3.03 Å and 6 La (2 at 3.23 and 4 at 3.40 Å)"}, "lowest_mixture_of_other_formulas": [{"formula": "LaAgSn", "space_group": "P6_3mc", "share_of_atoms": 0.6, "formation_energy_eV_per_atom": -0.722, "structure_is_by_analogy": true}, {"formula": "LaSn", "space_group": "Cmcm", "share_of_atoms": 0.4, "formation_energy_eV_per_atom": -0.919, "structure_is_from": "the Materials Project"}], "energy_above_that_mixture_meV_per_atom": 123}, "notes_on_the_results": {"notes": ["No lower state came from starting with parallel or opposed spins."]}, "run_times": {"relaxation_and_ground_state": ["The learned potential PET-MAD, first guess at the structure, which DFT may not use (10 atoms): 11 s on 4 vCPUs (AMD EPYC).", "r²SCAN single point, 8 runs (10 atoms): from 21 s (128 k-points, light settings) to 80 s (128 k-points, spin-polarised, light settings) on 4 vCPUs (Intel Xeon), summing to 6.2 min.", "r²SCAN single point, 3 runs (20 atoms, 64 k-points, spin-polarised, light settings): 14 to 26 s each on 16 vCPUs, summing to 60 s.", "r²SCAN relaxation (10 atoms, 128 k-points, 5 steps): 14 s on 16 vCPUs (Intel Xeon).", "r²SCAN single point with band energies (10 atoms, 144 k-points, bands at 98 k-points): 15 s on 16 vCPUs (Intel Xeon).", "r²SCAN single point with density of states (10 atoms, 64 k-points, 512-point k-mesh for the density of states): 42 s on 4 vCPUs (Intel Xeon).", "r²SCAN+SOC single point with density of states (10 atoms, 64 k-points, 512-point k-mesh for the density of states): 28 s on 16 vCPUs (Intel Xeon).", "Together these used 60 vCPU-minutes."]}}